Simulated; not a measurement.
{"formula": "LaPdGe", "space_group": "P-6m2", "property": "orbital make-up of the electronic states", "method": {"name": "r²SCAN, with Löwdin's projections of the states", "program": "our DFT code", "known_error": "In our tests on 61 crystals, our DFT code and VASP agreed within 0.05 eV on a centre and 1 point on a share nine times in ten, but another choice of orbitals often changes a share by 10 to 60% of itself, and typically moves a centre by 0.1 eV, or by 0.3 for an early metal's d and 0.7 for a metal's p."}, "notes": ["Our DFT code projects the states on free atoms' orbitals, made orthogonal by Löwdin's method, and our own script averages over energy, so counts and shares are approximate.", "A shell's centre is the mean energy of the middle 80% of its filled states, over all its element's atoms, and its marks are the means around their 10% and 90% points. Its count includes its share of the bonds, so a formally empty shell has one too.", "Energies are from the Fermi level, and states are counted down to −12 eV, or −17 for La 5d, Ge 4s and Ge 4p. A shell may have gaps between its marks, so its centre is a mean and needn't be a level. Weight in a distant band can pull a mark far out, and the centre too.", "Densities of states are of both spins, and are converged to about 5%, except beside narrow peaks and in dips. Those at the Fermi level are averaged over about 0.1 eV, so beside a steep edge they take in its tail.", "The rest of the states lies in shells that aren't named, such as most elements' outer s, or in no orbital, as between the atoms. Most metals' empty p shells aren't projected on, so their neighbours' counts and shares take in part of that weight.", "The d shell of La is wide enough to take in part of the neighbours' states, so its weight in the filled states and at the Fermi level can be too high.", "The f shell of La is empty in the free atom, so its count is mixed in from other states, and its weight in the filled states and at the Fermi level depends much on the projection."], "caution": "The crystal's structure or ground state is in some doubt; see the notes after the results.", "values": {"filled_shells": {"La 5d": {"electrons_per_atom": 2.0, "centre_eV": -2.45, "lower_mark_eV": -7.0, "upper_mark_eV": -0.4}, "La 4f": {"electrons_per_atom": 0.2, "centre_eV": -1.6, "lower_mark_eV": -4.3, "upper_mark_eV": -0.2}, "Pd 4d": {"electrons_per_atom": 9.2, "centre_eV": -3.19, "lower_mark_eV": -4.1, "upper_mark_eV": -1.9}, "Ge 4s": {"electrons_per_atom": 1.4, "centre_eV": -8.4, "lower_mark_eV": -8.9, "upper_mark_eV": -4.4}, "Ge 4p": {"electrons_per_atom": 2.9, "centre_eV": -2.2, "lower_mark_eV": -4.2, "upper_mark_eV": -0.4}}, "states_at_the_fermi_level_per_eV_per_atom": 0.66, "mean_states_per_eV_per_atom_in_ranges_from_the_fermi_level": {"−1.5 to 0 eV": 0.69, "−0.3 to 0 eV": 0.62, "0 to 0.3 eV": 0.55, "0 to 1.5 eV": 0.57}, "shares_at_the_fermi_level_percent": {"Ge 4p": 40, "La 5d": 34, "Pd 4d": 15, "La 4f": 5, "Ge 4s": 1, "the rest": 5}, "states_at_the_fermi_level_per_eV_per_atom_of_its_element": {"La 5d": 0.68, "La 4f": 0.099, "Pd 4d": 0.3, "Ge 4s": 0.016, "Ge 4p": 0.81}}, "structure": {"cell": {"a": 4.463, "c": 3.948}, "sites": [["La", "1a", 0, 0, 0], ["Pd", "1d", "1/3", "2/3", 0.5], ["Ge", "1f", "2/3", "1/3", 0.5]], "relaxed_in": "r²SCAN", "starting_structure": "a calculated one from the Open Quantum Materials Database"}, "ground_state": {"method": "r²SCAN", "program": "our DFT code", "energy_above_hull_meV_per_atom": 19, "magnetic_order": "none"}, "notes_on_the_results": {"notes": ["Within 1.5 eV of the Fermi level the density of states, per eV and atom and averaged over about 0.1 eV, is highest (0.94) at −1.20 eV. Within 1.5 eV of the Fermi level it is lowest (0.44) at the lower end of that range.", "The remaining notes are on the crystal's structure and ground state.", "The crystal lies 19 meV per atom above another structure of this formula, one built by analogy with a form of PrPdGe, in space group Pnma."]}, "run_times": {"this_property": ["Our DFT code, r²SCAN single point with density of states (3 atoms, 9×9×9 k-mesh, 17×17×17 k-mesh for the density of states): 14 s on 4 vCPUs (AMD EPYC)."]}}